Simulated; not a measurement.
{"fragment": "CH3O", "formula": "CH3O", "face": "TaSi₂(10-12)", "about": "Part of a network of reactions for the thermal atomic layer deposition of TaSi2 on itself. The slab was cut from the crystal at rev-vdW-DF2's lattice (a = 4.800, c = 6.586 Å), and is 7.6 Å thick, with its lowest 52% of atoms held and Si outermost. In rev-vdW-DF2 it had the lowest surface energy of 24 endings of 6 low-index faces that aren't polar, each in its smallest cell, at chemical potentials midway between those of the film's equilibria with its two neighbouring solids. In rev-vdW-DF2's tests of this slab with Cl, CO and an adatom, a finer k-mesh than the energies' moved an energy of adsorption by up to 0.009 eV (0.6%), a wider cell (where the site was the same) by 0.01 eV (0.7%), and more held layers by 0.06 eV (3.8%), where the percentages are of those energies' mean size.", "method": "Plane-wave PAW DFT. rev-vdW-DF2 made the structures and vibrations, from starts that learned potentials proposed, and r²SCAN+rVV10, optB88-vdW and RPBE are single points on those structures. optB88-vdW is close kin to rev-vdW-DF2, so their agreement shows little, and RPBE has no dispersion, so it binds large fragments too weakly. A star marks what is adsorbed. Each fragment is alone in its cell on a clean face, where a film that grows is crowded and rough. Energies are electronic, with no zero-point energy unless they say so. The slab is Ta27Si60, with its lowest 45 atoms held, in a cell of 1.53 nm² by 25 Å, with a dipole correction. Its k-mesh is 2×2 shifted for structures and 3×3 shifted for energies, which are extrapolated from a Gaussian smearing of 0.2 eV. Each energy had a search for lower electronic states. rev-vdW-DF2's also tested for a magnet, and the other methods have spin only where it found one. Free molecules and solids were relaxed in rev-vdW-DF2 too, in cells and meshes of their own, and each method has one cutoff for them and the slab. Atoms count as bonded within 1.22 times the sum of their covalent radii plus 0.1 Å, and hollows of different stacking aren't told apart. Wavenumbers are with the slab held still, so by the reduced mass the stretch of a bond to one of its atoms is too low, by up to about half where that atom is much the lighter.", "search": "The learned potential PET-MAD relaxed 40 starts, which were made by docking it at random sites. It then tried 16 changes to the lowest. Another learned potential relaxed 96 more starts. DFT relaxed 5 of the proposed structures.", "known_errors": ["Against 9 binding energies of H, O and small molecules on Ru, Rh and Ir, derived from measurements, the mean absolute error was 0.33 eV (29% of the mean size) in rev-vdW-DF2, 0.49 (43%) in r²SCAN+rVV10, 0.33 (29%) in optB88-vdW and 0.29 (25%) in RPBE. In rev-vdW-DF2, all of them were too strong. RPBE's error is mostly that of NH₃ and two alkanes, which it binds too weakly or not at all. In rev-vdW-DF2, 7 differences between them of over 0.2 eV (0.61 on average) were 25% off, and 100% had the right sign. So rev-vdW-DF2 missed our pass mark (0.2 eV and 25%, with differences under 50% off and 85% right in sign). Trends between faces are barely tested. No measured case had a halogen, a precursor or a large ligand, or was on Mo or a compound.", "A random 75 early fragments were searched again, about three times as hard and from another seed. In rev-vdW-DF2 that found a state over 0.1 eV lower (3% of a mean formation energy) in 6 of them, by at most 0.8 eV. The larger ones among them had had about 50 to 65 starts on PET-MAD, where later ones have 112."], "first_starts_that_became_something_else_on_PET-MAD": {"CO* + 3 H*": 1, "HCHO* + H*": 1}, "formation_energy_eV": {"reaction": "CH4(g) + H2O(g) → CH3O* + 1.5 H2(g)", "rev-vdW-DF2": -0.21, "r²SCAN+rVV10": -0.22, "optB88-vdW": -0.29, "RPBE": 0.55, "range": "0.84 eV, 265% of their mean size (0.08 eV without RPBE)", "signs": "differ, but only by RPBE's"}, "in_rev-vdW-DF2": {"bonded": "O to 1 Si and 1 Ta", "bonds_to_the_slab_Å": {"O5–Si(s)": [1.73], "O5–Ta(s)": [2.22]}, "own_bonds_Å": {"C1–H2": 1.1, "C1–H3": 1.1, "C1–H4": 1.1, "C1–O5": 1.44}, "bader_charge_e": -0.8, "bader_charges_e": {"C1": 0.46, "H2": 0.04, "H3": 0.03, "H4": 0.03, "O5": -1.36}, "work_function_eV": {"clean": 4.94, "with_it": 4.49}, "d_band_centre_of_the_bonded_atoms_when_clean_eV": 0.62, "largest_move_of_a_slab_atom_Å": 0.19, "wavenumbers_cm-1": "76 113 136 197 321 461 997 1125 1153 1416 1428 1437 2934 3016 3039", "poses_and_their_eV_above_it_on_the_structures_mesh": [["O to 1 Si and 1 Ta", 0.0], ["O to 1 Si and 1 Ta", 0.08]], "structure_Å": "C1 0.00 0.00 2.27; H2 0.98 0.08 2.77; H3 -0.43 1.00 2.11; H4 -0.68 -0.62 2.87; O5 0.21 -0.65 1.00; Ta(s) 1.50 -0.17 -0.75; Si(s) -0.90 -1.43 -0.07"}, "run_times": ["a search for a fragment's poses with the learned potential PET-MAD (92 atoms): 317 s on 16 vCPUs (Intel Xeon).", "relaxations with a learned potential, and not DFT (92 atoms): 12 s on one shared H100.", "rev-vdW-DF2 relaxation of a slab, 6 runs (87 to 92 atoms): 36 to 1,255 s each on 16 vCPUs (AMD EPYC, Intel Xeon).", "rev-vdW-DF2 single point on a slab, with a search for lower electronic states, 3 runs (87 to 92 atoms): 24 to 667 s each on 16 vCPUs (AMD EPYC, Intel Xeon).", "r²SCAN+rVV10 single point on a slab, with a search for lower electronic states, 2 runs (87 to 92 atoms): 135 to 666 s each on 16 vCPUs (AMD EPYC, Intel Xeon).", "optB88-vdW single point on a slab, with a search for lower electronic states, 2 runs (87 to 92 atoms): 43 to 137 s each on 16 vCPUs (AMD EPYC, Intel Xeon).", "RPBE single point on a slab, with a search for lower electronic states, 2 runs (87 to 92 atoms): 48 to 65 s each on 16 vCPUs (AMD EPYC).", "rev-vdW-DF2 force constants of an adsorbate by finite differences in the DFT code (92 atoms): 1,516 s on 16 vCPUs (Intel Xeon)."]}